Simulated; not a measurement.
{"formula": "LaSe2", "space_group": "Pma2", "property": "band gap", "method": {"name": "HSE06, without phonons or spin–orbit coupling, but for the values that name the coupling", "program": "dft", "known_error": "In our tests on 27 semiconductors to which it gave under 1 eV, HSE06 missed the measured gap by 0.2 eV on average."}, "notes": ["HSE06's band edges were sought on its k-mesh, at points where the ground state's bands lie at or near their edges, and where its own levels pointed to a narrower gap. So a place that symmetry doesn't fix is usually taken from those bands, and is only rough.", "Coordinates of k are in the reciprocal axes of the conventional cell."], "caution": "The crystal's structure or ground state is in some doubt; see the notes after the results.", "values": {"band_gap_eV": 0.53, "gap_type": "indirect", "valence_top_at": "near k = (0.48, 0.5, 0.45)", "conduction_bottom_at": "Γ", "least_direct_gap_eV": 1.19, "least_direct_gap_at": "Γ", "band_gap_with_spin_orbit_eV": 0.51}, "measured": ["Measured on LaSe2 (P21/c): band gap 1.06 eV (film, optical transmission)."], "structure": {"cell": {"a": 8.485, "b": 4.248, "c": 8.61}, "sites": [["La", "2a", 0, 0, 0], ["La", "2c", 0.25, 0.4644, 0.4474], ["Se", "2a", 0, 0, 0.3587], ["Se", "2b", 0, 0.5, 0.7277], ["Se", "2c", 0.25, 0.4906, 0.0904], ["Se", "2c", 0.25, 0.8942, 0.7247]], "relaxed_in": "r²SCAN+rVV10", "starting_structure": "a guess, made by putting other elements into another crystal's structure, and relaxing or resizing it with learned potentials"}, "ground_state": {"method": "r²SCAN+rVV10", "program": "dft", "energy_above_hull_meV_per_atom": 7, "band_gap_eV": 0.35, "magnetic_order": "none"}, "notes_on_the_results": {"notes": ["The gap with spin–orbit coupling is HSE06's, less the 0.02 eV that the coupling takes from the gap in r²SCAN on this structure.", "The remaining notes are on the crystal's structure and ground state.", "The crystal lies 7 meV per atom above another structure of this formula, one from the Materials Project in space group P2_1/c."]}, "run_times": {"this_property": ["HSE06 single point with band energies (12 atoms, 72 k-points, bands at 3 k-points): 60 s on 16 vCPUs (AMD EPYC).", "r²SCAN single point, 2 runs (12 atoms): 11 s (32 k-points) and 23 s (108 k-points) on 4 vCPUs (Intel Xeon).", "r²SCAN single point with band energies (12 atoms, 72 k-points, bands at 112 k-points): 20 s on 16 vCPUs (AMD EPYC).", "r²SCAN single point with band energies, 5 runs (12 atoms, 72 k-points): from 21 s (bands at 23 k-points) to 32 s (bands at 30 k-points) on 4 vCPUs (Intel Xeon), summing to 2.4 min.", "r²SCAN+SOC single point with band energies (12 atoms, 60 k-points, with a search for the band edges over many further k-points): 80 s on 16 vCPUs (AMD EPYC).", "Together these used 55 vCPU-minutes.", "Of these, the runs added for a study of the band edges with spin–orbit coupling (methods run: r²SCAN, r²SCAN+SOC) used 39 vCPU-minutes.", "A calculation may also rest on runs that weren't added for it."]}}